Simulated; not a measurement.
{"formula": "K3TlLa2O6", "space_group": "C2/m", "property": "spin–orbit splittings at the band edges", "method": {"name": "r²SCAN with spin–orbit coupling", "program": "dft", "known_error": "In our tests on 11 semiconductors with no atom heavier than tellurium, r²SCAN's split-off energies were typically 5% under the measured ones (in Carrier and Wei, arXiv:cond-mat/0403409), while its gaps are usually too narrow, and its spin splittings have had only one test against measurement (Sakano et al., arXiv:1205.3005)."}, "notes": ["The bands, and so the gap, were made self-consistent with spin–orbit coupling, with no atom moved.", "The crystal has an inversion, which with time reversal keeps every level twofold, so no band's spins are split.", "Coordinates of k are in the reciprocal axes of the conventional cell.", "The remaining notes are on the crystal's structure and ground state.", "The gap in r²SCAN is typically 20 to 30% too narrow, by our tests."], "values": {"r²SCAN_gap_without_the_coupling_eV": 2.34, "r²SCAN_gap_with_the_coupling_eV": 2.32, "valence_top_at": "near k = (0.5, 0, −0.58)", "conduction_bottom_at": "Γ", "valence_spin_splitting_meV": 0, "valence_spin_splitting_coefficient_α_eV_Å": 0, "conduction_spin_splitting_meV": 0, "conduction_spin_splitting_coefficient_α_eV_Å": 0}, "structure": {"cell": {"a": 6.259, "b": 10.845, "c": 6.576, "beta": 108.31}, "sites": [["K", "2a", 0, 0, 0], ["K", "4g", 0, 0.34, 0], ["Tl", "2d", 0, 0.5, 0.5], ["La", "4h", 0, 0.1672, 0.5], ["O", "4i", 0.2403, 0, 0.6965], ["O", "8j", 0.2285, 0.3373, 0.6987]], "relaxed_in": "r²SCAN", "starting_structure": "a calculated one from the Alexandria database"}, "ground_state": {"method": "r²SCAN", "program": "dft", "energy_above_hull_meV_per_atom": 40, "magnetic_order": "none"}, "notes_on_the_results": {"notes": ["Without the coupling, neither edge is a threefold level that lies clear of the other bands, so no split-off energy is given."]}, "run_times": {"this_property": ["r²SCAN+SOC single point with band energies (12 atoms, 45 k-points, with a search for the band edges over many further k-points): 20 s on 16 vCPUs (Intel Xeon)."]}}